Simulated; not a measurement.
{"formula": "Ca3AlN3", "space_group": "Cmce", "property": "phonon spectrum", "method": {"name": "harmonic phonons by finite displacements in r²SCAN", "program": "The DFT code for the forces and phonopy 4.13 for the interpolation, with our own scripts for the force constants and sums", "known_error": "In our tests of r²SCAN on insulators without moments, the highest optical frequency at Γ, without any longitudinal shift, was typically 1.3% from the measured one (91 crystals) and the entropy at 298 K 1.2% (62), with nine in ten within about 6 and 4%, but one soft polar mode was 30% too low."}, "notes": ["The force constants are from frozen waves at 6 distinct wavevectors, on a superlattice that is at least 11 Å across.", "The LO–TO splitting is from Born charges and ε∞ found by perturbation theory with r²SCAN.", "The optical frequencies at Γ are without the shift of the longitudinal modes.", "The sums over the modes are given whether or not the crystal survives to each temperature, and leave out anharmonicity and thermal expansion.", "An instability between the calculated wavevectors could be missed, as could a weak one to a uniform strain.", "The Debye temperature is that of a Debye spectrum with the same mean frequency, and can lie far from the usual one, which rests on the sound waves.", "The dispersion's lines are in the reciprocal axes of the conventional cell, and run from Γ up to the wave that doubles the primitive cell. A point with * is interpolated, which is least sure for the lowest branches, and can make a real mode imaginary. At ζ = 0 the longitudinal modes have their shift for that direction.", "Wavevectors q are in the reciprocal axes of the conventional cell.", "The remaining notes are on the crystal's structure and ground state.", "The gap in r²SCAN is typically 20 to 30% too narrow, by our tests."], "caution": "The crystal's structure or ground state is in some doubt; see the notes after the results.", "values": {"has_imaginary_modes": false, "highest_frequency_cm-1": 710, "optical_frequencies_at_gamma_cm-1": [57, 105, 122, 130, 132, 146, 154, 156, 158, 162, 164, 168, 169, 174, 179, 191, 199, 200, 208, 208, 211, 215, 232, 233, 236, 241, 241, 243, 255, 255, 259, 263, 269, 275, 276, 282, 289, 292, 293, 295, 295, 298, 306, 310, 313, 316, 317, 329, 362, 380, 386, 391, 393, 393, 405, 408, 409, 417, 437, 450, 456, 474, 479, 490, 493, 505, 514, 546, 568, 585, 596, 596, 600, 610, 620, 620, 623, 644, 671, 672, 679], "highest_longitudinal_frequency_at_gamma_cm-1": 710, "frequencies_at_zone_boundary_cm-1": {"q = (1, 0, 0)": [47, 76, 85, 96, 121, 124, 129, 130, 136, 146, 147, 155, 157, 159, 161, 162, 179, 193, 194, 201, 203, 204, 207, 208, 216, 218, 229, 237, 238, 241, 246, 247, 248, 250, 267, 274, 275, 279, 282, 284, 284, 285, 289, 292, 308, 310, 310, 325, 335, 338, 345, 358, 360, 366, 385, 387, 409, 416, 426, 437, 443, 447, 457, 465, 475, 475, 489, 489, 491, 501, 568, 575, 591, 594, 600, 610, 615, 627, 644, 644, 660, 677, 683, 685], "q = (0, 0, 1/2)": [57, 57, 79, 79, 115, 115, 129, 129, 133, 133, 154, 154, 158, 158, 174, 174, 182, 182, 188, 188, 190, 190, 212, 212, 213, 213, 225, 225, 250, 250, 258, 258, 260, 260, 265, 265, 271, 271, 286, 286, 297, 297, 305, 305, 308, 308, 310, 310, 348, 348, 352, 352, 390, 390, 395, 395, 400, 400, 408, 408, 434, 434, 446, 446, 492, 492, 492, 492, 498, 498, 558, 558, 591, 591, 605, 605, 619, 619, 641, 641, 667, 667, 691, 691], "q = (1, 0, 1/2)": [90, 90, 107, 107, 113, 113, 130, 130, 139, 139, 141, 141, 150, 150, 163, 163, 186, 186, 194, 194, 210, 210, 211, 211, 215, 215, 222, 222, 229, 229, 253, 253, 254, 254, 264, 264, 279, 279, 285, 285, 289, 289, 304, 304, 310, 310, 313, 313, 338, 338, 338, 338, 378, 378, 390, 390, 411, 411, 436, 436, 442, 442, 446, 446, 481, 481, 489, 489, 494, 494, 576, 576, 595, 595, 604, 604, 616, 616, 644, 644, 672, 672, 683, 683], "q = (1/2, 1/2, 0)": [93, 93, 97, 97, 120, 120, 127, 127, 136, 136, 147, 147, 152, 152, 161, 161, 167, 167, 171, 171, 190, 190, 203, 203, 220, 220, 224, 224, 236, 236, 249, 249, 252, 252, 270, 270, 280, 280, 285, 285, 296, 296, 299, 299, 308, 308, 323, 323, 330, 330, 348, 348, 378, 378, 398, 398, 403, 403, 416, 416, 440, 440, 458, 458, 494, 494, 508, 508, 514, 514, 557, 557, 588, 588, 609, 609, 627, 627, 643, 643, 654, 654, 680, 680], "q = (1/2, 1/2, 1/2)": [98, 98, 101, 101, 115, 115, 121, 121, 128, 128, 136, 136, 150, 150, 156, 156, 171, 171, 182, 182, 203, 203, 204, 204, 224, 224, 225, 225, 230, 230, 241, 241, 256, 256, 267, 267, 279, 279, 292, 292, 297, 297, 301, 301, 316, 316, 322, 322, 324, 324, 350, 350, 369, 369, 394, 394, 411, 411, 412, 412, 445, 445, 455, 455, 497, 497, 509, 509, 511, 511, 553, 553, 592, 592, 610, 610, 623, 623, 640, 640, 658, 658, 681, 681]}, "dispersion_cm-1": {"(ζ, 0, 0)": {"ζ = 0": [0, 0, 0, 57, 105, 122, 129, 132, 146, 154, 158, 162, 163, 168, 169, 172, 174, 179, 191, 199, 200, 208, 208, 211, 215, 232, 236, 240, 241, 243, 255, 255, 259, 259, 269, 275, 276, 282, 289, 292, 293, 295, 295, 298, 306, 307, 310, 313, 316, 317, 329, 362, 380, 386, 391, 393, 393, 405, 408, 417, 437, 450, 456, 460, 474, 479, 490, 493, 505, 514, 546, 585, 596, 596, 600, 610, 620, 620, 623, 644, 671, 672, 679, 690], "ζ = 1/2*": [24, 44, 76, 82, 101, 125, 128, 134, 137, 145, 151, 153, 160, 161, 173, 179, 179, 184, 188, 196, 198, 206, 217, 220, 220, 227, 229, 233, 239, 245, 246, 250, 251, 262, 263, 266, 275, 282, 282, 286, 289, 292, 292, 297, 309, 311, 311, 321, 325, 329, 333, 346, 374, 386, 388, 394, 402, 413, 416, 423, 437, 447, 459, 466, 475, 477, 490, 491, 499, 503, 561, 579, 591, 595, 605, 610, 612, 627, 630, 644, 672, 674, 676, 689], "ζ = 1": [47, 76, 85, 96, 121, 124, 129, 130, 136, 146, 147, 155, 157, 159, 161, 162, 179, 193, 194, 201, 203, 204, 207, 208, 216, 218, 229, 237, 238, 241, 246, 247, 248, 250, 267, 274, 275, 279, 282, 284, 284, 285, 289, 292, 308, 310, 310, 325, 335, 338, 345, 358, 360, 366, 385, 387, 409, 416, 426, 437, 443, 447, 457, 465, 475, 475, 489, 489, 491, 501, 568, 575, 591, 594, 600, 610, 615, 627, 644, 644, 660, 677, 683, 685]}, "(0, ζ, 0)": {"ζ = 0": [0, 0, 0, 57, 105, 122, 131, 132, 146, 154, 156, 158, 162, 163, 169, 170, 174, 179, 191, 199, 200, 208, 208, 211, 215, 232, 233, 236, 241, 241, 243, 255, 259, 260, 263, 269, 275, 282, 289, 292, 292, 293, 295, 298, 306, 310, 313, 316, 317, 322, 362, 380, 386, 389, 393, 393, 405, 408, 409, 416, 417, 437, 450, 456, 474, 479, 490, 493, 514, 521, 546, 568, 585, 596, 596, 600, 610, 620, 623, 644, 671, 672, 674, 710], "ζ = 1/2*": [85, 92, 100, 101, 114, 124, 125, 126, 134, 142, 145, 147, 150, 152, 163, 163, 165, 166, 167, 181, 190, 196, 197, 200, 218, 224, 226, 232, 233, 240, 246, 253, 253, 260, 261, 261, 271, 280, 285, 289, 289, 291, 298, 309, 310, 310, 311, 328, 331, 336, 348, 351, 373, 382, 391, 398, 402, 415, 417, 422, 435, 436, 455, 458, 492, 502, 504, 511, 512, 514, 549, 564, 585, 593, 607, 615, 617, 631, 644, 644, 647, 659, 679, 681], "ζ = 1": [47, 76, 85, 96, 121, 124, 129, 130, 136, 146, 147, 155, 157, 159, 161, 162, 179, 193, 194, 201, 203, 204, 207, 208, 216, 218, 229, 237, 238, 241, 246, 247, 248, 250, 267, 274, 275, 279, 282, 284, 284, 285, 289, 292, 308, 310, 310, 325, 335, 338, 345, 358, 360, 366, 385, 387, 409, 416, 426, 437, 443, 447, 457, 465, 475, 475, 489, 489, 491, 501, 568, 575, 591, 594, 600, 610, 615, 627, 644, 644, 660, 677, 683, 685]}, "(0, 0, ζ)": {"ζ = 0": [0, 0, 0, 57, 105, 122, 129, 132, 152, 154, 156, 158, 162, 164, 168, 169, 174, 179, 191, 199, 200, 208, 208, 211, 215, 232, 233, 236, 241, 241, 243, 255, 255, 259, 263, 269, 276, 282, 289, 292, 293, 295, 295, 298, 300, 310, 313, 316, 317, 329, 362, 380, 381, 386, 391, 393, 403, 405, 408, 409, 417, 437, 450, 456, 474, 487, 490, 493, 505, 514, 546, 568, 596, 596, 600, 610, 620, 620, 623, 644, 671, 672, 679, 698], "ζ = 1/4*": [33, 42, 61, 67, 103, 117, 125, 131, 137, 155, 156, 156, 166, 167, 171, 172, 177, 180, 187, 188, 197, 199, 207, 210, 216, 225, 228, 229, 239, 247, 250, 258, 260, 263, 263, 267, 278, 280, 282, 283, 294, 298, 301, 301, 305, 308, 313, 314, 331, 335, 358, 371, 383, 389, 391, 397, 400, 407, 408, 412, 416, 440, 449, 450, 479, 491, 491, 493, 502, 508, 549, 566, 592, 594, 601, 612, 614, 621, 633, 644, 668, 670, 684, 696], "ζ = 1/2": [57, 57, 79, 79, 115, 115, 129, 129, 133, 133, 154, 154, 158, 158, 174, 174, 182, 182, 188, 188, 190, 190, 212, 212, 213, 213, 225, 225, 250, 250, 258, 258, 260, 260, 265, 265, 271, 271, 286, 286, 297, 297, 305, 305, 308, 308, 310, 310, 348, 348, 352, 352, 390, 390, 395, 395, 400, 400, 408, 408, 434, 434, 446, 446, 492, 492, 492, 492, 498, 498, 558, 558, 591, 591, 605, 605, 619, 619, 641, 641, 667, 667, 691, 691]}}, "density_of_states": {"bin_width_cm-1": 40, "percent_of_modes": [0, 1, 6, 9, 9, 9, 10, 11, 5, 5, 6, 4, 7, 1, 4, 6, 4, 2]}, "mean_frequency_cm-1": 335, "mean_frequency_by_element_cm-1": {"Ca": 213, "Al": 423, "N": 426}, "debye_temperature_of_the_mean_frequency_K": 642, "widest_gap_cm-1": 25, "branch_groups": [{"branches": 64, "range_cm-1": [0, 467], "kinetic_energy_percent": {"Ca": 55, "N": 34, "Al": 11}}, {"branches": 6, "range_cm-1": [474, 521], "kinetic_energy_percent": {"N": 73, "Al": 23}}, {"branches": 14, "range_cm-1": [546, 710], "kinetic_energy_percent": {"N": 71, "Al": 27}}], "zero_point_energy_meV_per_atom": 62.2, "vibrational_free_energy_meV_per_atom": {"50 K": 62, "100 K": 61, "200 K": 52, "298 K": 36, "600 K": -52, "1000 K": -224}, "vibrational_entropy_J_per_K_mol_atoms": {"50 K": 0.9, "100 K": 4.2, "200 K": 12.5, "298 K": 19.6, "600 K": 34.9, "1000 K": 47.1}, "isochoric_heat_capacity_J_per_K_mol_atoms": {"50 K": 2.4, "100 K": 7.9, "200 K": 15.9, "298 K": 19.7, "600 K": 23.4, "1000 K": 24.4}, "isochoric_specific_heat_at_298_K_J_per_g_K": 0.729, "mean_on_site_force_constant_N_per_m": {"Ca": 127, "Al": 331, "N": 170}, "rms_displacement_along_one_axis_at_298_K_Å": {"Ca": 0.088, "Al": 0.072, "N": 0.086}, "rms_displacement_along_one_axis_at_0_K_Å": {"Ca": 0.049, "Al": 0.045, "N": 0.059}, "rms_displacement_by_axis_at_298_K_Å": {"Ca": {"a": 0.092, "b": 0.089, "c": 0.082}, "Al": {"a": 0.07, "b": 0.072, "c": 0.073}, "N": {"a": 0.084, "b": 0.091, "c": 0.082}}}, "structure": {"cell": {"a": 14.91, "b": 5.514, "c": 9.682}, "sites": [["Ca", "8f", 0, 0.1288, 0.1615], ["Ca", "16g", 0.1814, 0.1458, 0.8645], ["Al", "8d", 0.4133, 0, 0], ["N", "8f", 0, 0.2034, 0.4074], ["N", "16g", 0.1567, 0.205, 0.6166]], "relaxed_in": "r²SCAN", "starting_structure": "a calculated one from the Alexandria database"}, "ground_state": {"method": "r²SCAN", "program": "dft", "energy_above_hull_meV_per_atom": 54, "magnetic_order": "none"}, "notes_on_the_results": {"notes": ["The zone's boundary is listed only where a wave doubles the cell. The softest mode there has 71% of its kinetic energy on Ca, 19% on N and 10% on Al. Ca moves furthest.", "The remaining notes are on the crystal's structure and ground state.", "The crystal lies 54 meV per atom above another structure of this formula, one from the Materials Project in space group P2_1/c."]}, "run_times": {"this_property": ["r²SCAN single point, 103 runs: from 23 s (28 atoms, 96 k-points) to 3.0 min (56 atoms, 48 k-points) on 16 vCPUs (Intel Xeon), summing to 1.8 h.", "r²SCAN DFPT permittivity and Born charges with their ground state (28 atoms, 45 k-points, further k-points of its own for the field's response): 86 s on 16 vCPUs (Intel Xeon).", "phonopy, phonon spectrum and thermal properties from given force constants (28 atoms): 7 s on 4 vCPUs (AMD EPYC).", "phonopy, phonon density of states from given force constants (28 atoms): 3 s on 4 vCPUs (AMD EPYC).", "phonopy, phonon dispersion from given force constants (28 atoms): 1 s on 4 vCPUs (AMD EPYC).", "Together these used 29 vCPU-hours."]}}